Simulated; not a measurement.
{"formula": "PrCdTl", "space_group": "P6_3/mmc", "property": "electric field gradients and quadrupole couplings", "method": {"name": "r²SCAN", "program": "our DFT code", "known_error": "In our tests on 74 crystals, none a known magnet or with a U, 83 quadrupole couplings lay typically 10% from the measured ones, but small ones can be far off, and in four salts with nearly degenerate d orbitals Fe's Mössbauer splittings were mostly 1.6 to 3 times too large."}, "notes": ["The gradients are for atoms at rest. Vzz is the tensor's principal value of largest size.", "Spin–orbit coupling is left out, which can move the gradients at and beside Tl. In our tests it moved some heavy elements' by next to nothing, and Bi's in Bi₂Se₃ by over half.", "We haven't compared a gradient at Tl with measurement, so the known error doesn't cover it.", "The gradients are those of the magnetic state, whose order, uneven filling of the orbitals or slight distortion can give a site a gradient or an asymmetry that the structure's symmetry forbids. Where it makes a site's atoms differ, the largest is given.", "In our tests on five metals of lanthanides with 4f in the core, each relaxed in both codes, our DFT code's and VASP's gradients at atoms other than the lanthanide and Pt differed by up to a quarter, and small ones and their asymmetries by more.", "The remaining notes are on the crystal's structure and ground state.", "A real form can lie above another if it is made at high pressure or temperature. DFT can also misrank two forms, as r²SCAN puts rutile above anatase, and hcp Co above bcc.", "Pr is calculated as trivalent, with its 4f electrons held in the core, so their moment and levels are left out. Its PAW file is pslibrary's, regenerated with an added f projector that was set by agreement with VASP.", "The ground state's values with spin–orbit coupling are our DFT code's without it, plus the changes that VASP finds in r²SCAN, since our DFT code can't add it with our PAW files that hold 4f electrons in the core."], "caution": "Some of these results are doubtful; see the notes after them.", "values": {"sites": {"Pr": {"Vzz_1e21_V_per_m2": null}, "Cd": {"Vzz_1e21_V_per_m2": 9.62, "asymmetry": 0.0, "Vzz_axis": "along c"}, "Tl": {"Vzz_1e21_V_per_m2": 12.6, "asymmetry": 0.0}}}, "structure": {"cell": {"a": 4.972, "c": 7.659}, "sites": [["Pr", "2a", 0, 0, 0], ["Cd", "2c", "1/3", "2/3", 0.25], ["Tl", "2d", "1/3", "2/3", 0.75]], "relaxed_in": "r²SCAN", "starting_structure": "a calculated one from the Materials Project"}, "ground_state": {"method": "r²SCAN", "program": "our DFT code", "energy_above_hull_meV_per_atom": 53, "magnetic_order_without_4f_moments": "ferromagnetic", "kind_of_order_is_decided_in_this_method": false}, "notes_on_the_results": {"notes": ["In 10²¹ V/m², Vzz comes out as −3.75 (asymmetry 0.00) at Pr. That isn't given as a value, since the 4f electrons are frozen as a round shell, which leaves out their own gradient.", "At Tl, a coarser mesh of k-points may change the gradient by up to a quarter, or by 0.04 × 10²¹ V/m² where it is small.", "The remaining notes are on the crystal's structure and ground state.", "The crystal lies 53 meV per atom above another structure of this formula, one from OQMD in space group P6_3mc.", "DFT often gives a metal weak moments, outside its 4f shells, that the real one lacks, so this one's may not be real."]}, "run_times": {"this_property": ["Our DFT code, r²SCAN single point with electric field gradients, 2 runs (6 atoms, spin-polarised): 35 s (1,521 k-points) and 43 s (3,179 k-points) on 16 vCPUs (AMD EPYC)."]}}